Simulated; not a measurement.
{"formula": "AgCu2F6", "space_group": "P2_1/c", "property": "infrared spectrum", "method": {"name": "r²SCAN, from the harmonic vibrations at Γ and the Born charges, with those charges from Berry phases, and with the electronic permittivity in HSE06", "program": "dft", "known_error": "In our tests of r²SCAN on 200 measured infrared and Raman lines of 41 crystals, half of the frequencies were within 1.6% and nine in ten within 7%, soft ones worst, but no intensity was compared with a measurement; none of those tests was on a magnet."}, "notes": ["In our tests HSE06's electronic permittivity was 5% below the measured one in MnO, and 7 to 25% below PBEsol+U's in four oxides.", "By symmetry, the optical modes are 12Ag + 12Bg, seen in Raman spectra alone; and 14Au + 13Bu, seen in infrared spectra alone.", "Only a few kinds of bond are examined in naming a mode's motion, so it may also stretch others.", "The lines are at their harmonic, transverse frequencies. Stability away from Γ wasn't calculated. Intensities are areas, averaged over directions and for a mole of the formula as it's written. A relative one has the largest as 100, and is null where symmetry forbids the line. Brackets give the direction of the field that is absorbed. Only the main shares of the kinetic energy are given.", "The remaining notes are on the crystal's structure and ground state.", "r²SCAN can choose the wrong magnetic order, or give one to a crystal that really has none."], "caution": "Some of these results are doubtful; see the notes after them.", "structure": {"cell": {"a": 4.755, "b": 4.683, "c": 10.713, "beta": 108.1}, "sites": [["Ag", "2a", 0, 0, 0], ["Cu", "4e", 0.3371, 0.0031, 0.3306], ["F", "4e", 0.0591, 0.2106, 0.8346], ["F", "4e", 0.2869, 0.6756, 0.9823], ["F", "4e", 0.4147, 0.198, 0.1885]], "relaxed_in": "r²SCAN", "starting_structure": "a calculated one from the Alexandria database"}, "values": {"infrared_active_lines": 27, "strongest_line_cm-1": 477, "its_intensity_km_per_mol": 631, "total_intensity_km_per_mol": 2050, "highest_polar_longitudinal_frequency_cm-1": 598, "lines": [{"frequency_cm-1": 57, "symmetry": "Ag", "relative_intensity": null, "raman_active": true, "kinetic_energy": "F 97%"}, {"frequency_cm-1": 67, "symmetry": "Au (∥ b)", "relative_intensity": 0, "raman_active": false, "kinetic_energy": "Ag 59%, F 28%"}, {"frequency_cm-1": 71, "symmetry": "Bu (⊥ b)", "relative_intensity": 0, "raman_active": false, "kinetic_energy": "Ag 68%, F 20%"}, {"frequency_cm-1": 76, "symmetry": "Ag", "relative_intensity": null, "raman_active": true, "kinetic_energy": "Cu 55%, F 45%"}, {"frequency_cm-1": 77, "symmetry": "Bg", "relative_intensity": null, "raman_active": true, "kinetic_energy": "Cu 63%, F 37%"}, {"frequency_cm-1": 102, "symmetry": "Au (∥ b)", "relative_intensity": 0, "raman_active": false, "kinetic_energy": "F 71%, Ag 28%"}, {"frequency_cm-1": 109, "symmetry": "Au (∥ b)", "relative_intensity": 3, "raman_active": false, "kinetic_energy": "Cu 39%, F 34%, Ag 27%"}, {"frequency_cm-1": 122, "symmetry": "Au (∥ b)", "relative_intensity": 0, "raman_active": false, "kinetic_energy": "Ag 57%, F 31%"}, {"frequency_cm-1": 122, "symmetry": "Bg", "relative_intensity": null, "raman_active": true, "kinetic_energy": "F 68%, Cu 32%"}, {"frequency_cm-1": 122, "symmetry": "Ag", "relative_intensity": null, "raman_active": true, "kinetic_energy": "Cu 76%, F 24%"}, {"frequency_cm-1": 124, "symmetry": "Bu (⊥ b)", "relative_intensity": 0, "raman_active": false, "kinetic_energy": "Ag 54%, Cu 24%, F 22%"}, {"frequency_cm-1": 126, "symmetry": "Bg", "relative_intensity": null, "raman_active": true, "kinetic_energy": "F 67%, Cu 33%"}, {"frequency_cm-1": 141, "symmetry": "Bu (⊥ b)", "relative_intensity": 10, "raman_active": false, "kinetic_energy": "F 52%, Cu 36%"}, {"frequency_cm-1": 142, "symmetry": "Au (∥ b)", "relative_intensity": 0, "raman_active": false, "kinetic_energy": "Cu 45%, Ag 31%, F 25%"}, {"frequency_cm-1": 161, "symmetry": "Bu (⊥ b)", "relative_intensity": 0, "raman_active": false, "kinetic_energy": "F 59%, Ag 30%"}, {"frequency_cm-1": 171, "symmetry": "Bg", "relative_intensity": null, "raman_active": true, "kinetic_energy": "Cu 56%, F 44%"}, {"frequency_cm-1": 178, "symmetry": "Bu (⊥ b)", "relative_intensity": 12, "raman_active": false, "kinetic_energy": "F 65%, Cu 26%"}, {"frequency_cm-1": 182, "symmetry": "Au (∥ b)", "relative_intensity": 0, "raman_active": false, "kinetic_energy": "F 82%"}, {"frequency_cm-1": 182, "symmetry": "Ag", "relative_intensity": null, "raman_active": true, "kinetic_energy": "F 84%, Cu 16%"}, {"frequency_cm-1": 193, "symmetry": "Ag", "relative_intensity": null, "raman_active": true, "kinetic_energy": "F 64%, Cu 36%"}, {"frequency_cm-1": 199, "symmetry": "Bg", "relative_intensity": null, "raman_active": true, "kinetic_energy": "F 95%"}, {"frequency_cm-1": 205, "symmetry": "Au (∥ b)", "relative_intensity": 10, "raman_active": false, "kinetic_energy": "F 66%, Cu 28%"}, {"frequency_cm-1": 209, "symmetry": "Ag", "relative_intensity": null, "raman_active": true, "kinetic_energy": "F 83%, Cu 17%"}, {"frequency_cm-1": 217, "symmetry": "Au (∥ b)", "relative_intensity": 0, "raman_active": false, "kinetic_energy": "F 75%, Cu 22%"}, {"frequency_cm-1": 222, "symmetry": "Bg", "relative_intensity": null, "raman_active": true, "kinetic_energy": "F 74%, Cu 26%"}, {"frequency_cm-1": 222, "symmetry": "Bu (⊥ b)", "relative_intensity": 3, "raman_active": false, "kinetic_energy": "F 78%, Cu 16%"}, {"frequency_cm-1": 234, "symmetry": "Bu (⊥ b)", "relative_intensity": 8, "raman_active": false, "kinetic_energy": "F 84%"}, {"frequency_cm-1": 243, "symmetry": "Ag", "relative_intensity": null, "raman_active": true, "kinetic_energy": "F 97%"}, {"frequency_cm-1": 267, "symmetry": "Bg", "relative_intensity": null, "raman_active": true, "kinetic_energy": "F 97%"}, {"frequency_cm-1": 277, "symmetry": "Au (∥ b)", "relative_intensity": 0, "raman_active": false, "kinetic_energy": "F 84%"}, {"frequency_cm-1": 280, "symmetry": "Bg", "relative_intensity": null, "raman_active": true, "kinetic_energy": "F 91%"}, {"frequency_cm-1": 284, "symmetry": "Bu (⊥ b)", "relative_intensity": 0, "raman_active": false, "kinetic_energy": "F 82%"}, {"frequency_cm-1": 302, "symmetry": "Ag", "relative_intensity": null, "raman_active": true, "kinetic_energy": "F 78%, Cu 22%"}, {"frequency_cm-1": 309, "symmetry": "Au (∥ b)", "relative_intensity": 0, "raman_active": false, "kinetic_energy": "F 74%, Cu 17%"}, {"frequency_cm-1": 310, "symmetry": "Bu (⊥ b)", "relative_intensity": 3, "raman_active": false, "kinetic_energy": "F 69%, Ag 19%"}, {"frequency_cm-1": 334, "symmetry": "Ag", "relative_intensity": null, "raman_active": true, "kinetic_energy": "F 73%, Cu 27%"}, {"frequency_cm-1": 344, "symmetry": "Bu (⊥ b)", "relative_intensity": 33, "raman_active": false, "kinetic_energy": "F 50%, Cu 41%"}, {"frequency_cm-1": 349, "symmetry": "Au (∥ b)", "relative_intensity": 9, "raman_active": false, "kinetic_energy": "F 54%, Cu 34%"}, {"frequency_cm-1": 360, "symmetry": "Ag", "relative_intensity": null, "raman_active": true, "kinetic_energy": "F 87%", "motion": "stretches Cu–F"}, {"frequency_cm-1": 361, "symmetry": "Bg", "relative_intensity": null, "raman_active": true, "kinetic_energy": "F 77%, Cu 23%"}, {"frequency_cm-1": 395, "symmetry": "Au (∥ b)", "relative_intensity": 7, "raman_active": false, "kinetic_energy": "F 85%", "motion": "stretches Cu–F"}, {"frequency_cm-1": 423, "symmetry": "Bg", "relative_intensity": null, "raman_active": true, "kinetic_energy": "F 72%, Cu 28%", "motion": "stretches Cu–F"}, {"frequency_cm-1": 449, "symmetry": "Bu (⊥ b)", "relative_intensity": 3, "raman_active": false, "kinetic_energy": "F 80%", "motion": "stretches Cu–F"}, {"frequency_cm-1": 470, "symmetry": "Ag", "relative_intensity": null, "raman_active": true, "kinetic_energy": "F 82%, Cu 18%", "motion": "stretches Cu–F"}, {"frequency_cm-1": 477, "symmetry": "Bu (⊥ b)", "relative_intensity": 100, "raman_active": false, "kinetic_energy": "F 82%", "motion": "stretches Cu–F"}, {"frequency_cm-1": 486, "symmetry": "Au (∥ b)", "relative_intensity": 14, "raman_active": false, "kinetic_energy": "F 82%", "motion": "stretches Cu–F"}, {"frequency_cm-1": 489, "symmetry": "Bg", "relative_intensity": null, "raman_active": true, "kinetic_energy": "F 94%", "motion": "stretches Cu–F"}, {"frequency_cm-1": 494, "symmetry": "Au (∥ b)", "relative_intensity": 82, "raman_active": false, "kinetic_energy": "F 79%, Cu 18%", "motion": "stretches Cu–F"}, {"frequency_cm-1": 495, "symmetry": "Ag", "relative_intensity": null, "raman_active": true, "kinetic_energy": "F 87%", "motion": "stretches Cu–F"}, {"frequency_cm-1": 513, "symmetry": "Bu (⊥ b)", "relative_intensity": 26, "raman_active": false, "kinetic_energy": "F 92%", "motion": "stretches Cu–F"}, {"frequency_cm-1": 526, "symmetry": "Bg", "relative_intensity": null, "raman_active": true, "kinetic_energy": "F 84%, Cu 16%", "motion": "stretches Cu–F"}]}, "ground_state": {"method": "r²SCAN", "program": "dft", "energy_above_hull_meV_per_atom": 15, "magnetic_order": "antiferromagnetic"}, "notes_on_the_results": {"notes": ["The second strongest line, at 494 cm⁻¹, is 82% as strong as the strongest, so a small error could make them change places.", "The Born charges, as means over directions and each element's atoms, are 2.21 for Ag, 2.18 for Cu and −1.09 for F. A line's dipole needn't follow from the mean Born charges, since their principal values run from 1.44 to 2.90 for Ag, from 1.54 to 2.57 for Cu and from −2.06 to −0.48 for F.", "The remaining notes are on the crystal's structure and ground state.", "The crystal's relaxation began in space group P4_2/mnm with 18 atoms in the primitive cell, and didn't keep that symmetry.", "Against the structure on which the magnetic orders were first compared, the lowest one's relaxation strains the crystal by up to 7.1% and shifts atoms by up to 0.19 Å.", "Without a U, the gap in r²SCAN of a compound with moments on an open d shell can be several times too narrow."]}, "run_times": {"this_property": ["r²SCAN finite-difference Γ-point phonons with their ground state (36 atoms, 80 k-points, spin-polarised): 46 min on 16 vCPUs (Intel Xeon).", "r²SCAN single point with Berry-phase polarisation, 28 runs (36 atoms, 128 k-points, spin-polarised): 77 s to 6.5 min each on 16 vCPUs (Intel Xeon), summing to 1.9 h.", "HSE06 single point (36 atoms, 24 k-points, spin-polarised): 2.8 min on 16 vCPUs (Intel Xeon).", "HSE06 DFPT permittivity and Born charges with their ground state (36 atoms, 24 k-points, further k-points of its own for the field's response, spin-polarised): 18 min on 32 vCPUs (Intel Xeon).", "Together these used 53 vCPU-hours."]}}